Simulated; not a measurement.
{"formula": "La2ScAlO", "space_group": "P4/mmm", "property": "plasma frequency and Fermi velocity", "method": {"name": "r²SCAN", "program": "The DFT code and BoltzTraP2 26.3.1", "known_error": "In our tests on 28 metals, its plasma frequencies missed the measured ones by 13% in the median and were mostly too high, most of all in the magnets Fe and FeSn, at 1.7 and 2.6 times the measured."}, "notes": ["BoltzTraP2 interpolated the bands from 180 irreducible k-points. The sums over the Fermi surface are at 300 K, without spin–orbit coupling. The plasma frequency is Drude's, unscreened. All electrons are taken to have one mean free path λ, which isn't calculated. Correlations that make electrons heavier are left out."], "structure": {"cell": {"a": 5.185, "c": 4.267}, "sites": [["La", "2e", 0, 0.5, 0.5], ["Sc", "1a", 0, 0, 0], ["Al", "1c", 0.5, 0.5, 0], ["O", "1b", 0, 0, 0.5]], "relaxed_in": "r²SCAN", "starting_structure": "a calculated one from the Alexandria database"}, "values": {"plasma_frequency_eV": 2.61, "rms_fermi_velocity_1e5_m_per_s": 2.36, "resistivity_times_mean_free_path_1e-16_ohm_m2": 20.8, "lowest_plasma_frequency_eV": 2.36, "highest_plasma_frequency_eV": 3.04, "resistivity_times_mean_free_path_along_best_axis_1e-16_ohm_m2": 17.6, "resistivity_times_mean_free_path_along_worst_axis_1e-16_ohm_m2": 22.9}, "ground_state": {"method": "r²SCAN", "program": "dft", "energy_above_hull_meV_per_atom": 58, "magnetic_order": "none"}, "notes_on_the_results": {"notes": ["The plasma frequency is 2.36 eV in the ab plane and 3.04 along c, with a root mean square of 2.61. On their own k-mesh, these sums have 1.07 states per eV and atom at the Fermi level.", "The resistivity times λ is 22.9 × 10⁻¹⁶ Ω m² in the ab plane and 17.6 along c, with a harmonic mean of 20.8."]}, "run_times": {"this_property": ["r²SCAN single point with band energies, 3 runs (5 atoms, 384 k-points): from 14 s (bands at 320 k-points) to 21 s (bands at 180 k-points) on 4 vCPUs (Intel Xeon), summing to 54 s.", "BoltzTraP2, band interpolation and Boltzmann transport, 2 runs (5 atoms, 6 bands): 4 s (80 irreducible k-points) and 4 s (180 irreducible k-points) on 4 vCPUs (AMD EPYC).", "Together these used 4.1 vCPU-minutes."]}}